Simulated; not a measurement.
{"formula": "Li2CuF6", "space_group": "Pnnm", "property": "magnetic ground state among collinear orders", "method": {"name": "r²SCAN", "program": "dft", "known_error": "On insulators without a U in our tests, it told rightly whether a magnet has a net moment or is an antiferromagnet in 124 of 135, missed measured ordered moments by 0.4 μB on average, and gave an order to 9 of 22 that really have none. Its competing phases and elements may have used any of our builds. Put on one zero, their energies agreed within 0.13 meV per atom in nine of ten, but about one magnetic run in fifty ended in another state."}, "notes": ["The moments are spins alone, and a site's is that within a sphere whose radius is about 0.4 of its atom's shortest bond.", "A label such as F2 counts that element's sites, in the structure's order."], "caution": "Some of these results are doubtful; see the notes after them.", "structure": {"cell": {"a": 4.703, "b": 4.889, "c": 8.344}, "sites": [["Li", "4e", 0, 0, 0.2073], ["Cu", "2c", 0, 0.5, 0], ["F", "4g", 0.2117, 0.2059, 0], ["F", "8h", 0.2166, 0.6671, 0.1582]], "relaxed_in": "r²SCAN", "starting_structure": "a calculated one from the Alexandria database"}, "values": {"magnetic_order": "antiferromagnetic", "kind_of_order_is_decided_in_this_method": false, "net_moment_μB_per_formula_unit": 0.0, "site_moments_μB": {"Cu": [0.56, -0.56], "F2": [0.12, -0.12], "F1": [0.03, -0.03]}, "list_of_orders": [{"order": "the ground state's order (spins opposed in all of the Cu–Cu pairs at 4.70 Å, all at 4.89 Å and half at 5.38 Å)", "energy_meV_per_magnetic_atom": -0.3}, {"order": "spins opposed in none of the Cu–Cu pairs at 4.70 Å, all at 4.89 Å and half at 5.38 Å", "energy_meV_per_magnetic_atom": -0.1}, {"order": "parallel spins", "energy_meV_per_magnetic_atom": 0}, {"order": "spins opposed in all of the Cu–Cu pairs at 4.70 Å, none at 4.89 Å and half at 5.38 Å", "energy_meV_per_magnetic_atom": 0.4}]}, "ground_state": {"method": "r²SCAN", "program": "dft", "energy_above_hull_meV_per_atom": 24}, "notes_on_the_results": {"notes": ["By their coarse meshes of k-points, the list's energies can be several meV off.", "The lowest orders that were compared lie within 1 meV per magnetic atom of each other, so in this method the crystal would order only below about 10 K, if at all, unless other pairs of spins couple more strongly.", "The crystal's relaxation began in space group P2_1/c with 18 atoms in the primitive cell, and ended within 0.03 Å of the higher symmetry of space group Pnnm.", "The magnetic order is undecided, since the lowest states are too close to rank with confidence. One of them has a net moment of 1.0 μB per formula unit, and the values are for another. Spins are opposed in all of the Cu–Cu pairs at 4.70 Å and in all at 4.89 Å. The spins form alternating (110) layers, 3.4 Å apart.", "This is the lowest state found from seven collinear starts. The list's distances and energies, per Cu, are from rougher runs with fewer k-points, on the structure relaxed from parallel spins. With the two compared states relaxed and with the full k-points, this state lies 0.3 meV per Cu below parallel spins. In the rougher runs, an opposed order at −0.1 meV per Cu has a gap in r²SCAN that is 0.07 eV wider than parallel spins'. The list leaves out further states, from +0.5 up.", "Without a U, the gap in r²SCAN of a compound with moments on an open d shell can be several times too narrow."]}}